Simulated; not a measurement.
{"formula": "GaN", "space_group": "Fm-3m", "property": "dielectric response", "method": {"name": "r²SCAN perturbation theory, at 0 K", "program": "dft", "known_error": "In our tests against measurements, in r²SCAN, electronic permittivities of main-group and closed-shell compounds were typically 4% too high (65 crystals), and static ones over 40 were from 6 to 130% too high, the largest worst (8, mostly measured at room temperature)."}, "notes": ["In our tests on crystals that have gaps under 1.5 eV and no Pb or Bi, the electronic permittivity was up to 40% off.", "The indices and the reflectance, at normal incidence, hold well below the gap and above the vibrations, and the polarisability is by Clausius and Mossotti's relation.", "The listed frequencies are harmonic, at Γ and transverse, with each degenerate set given once. Stability away from Γ wasn't calculated.", "The remaining notes are on the crystal's structure and ground state.", "A real form can lie above another if it is made at high pressure or temperature. DFT can also misrank two forms, as r²SCAN puts rutile above anatase, and hcp Co above bcc.", "The gap in r²SCAN is typically 20 to 30% too narrow, by our tests."], "caution": "Some of these results are doubtful; see the notes after them.", "values": {"static_permittivity": 52.5, "electronic_permittivity": 7.3, "ionic_permittivity": 45.2, "refractive_index": 2.7, "principal_refractive_indices": [2.702, 2.702, 2.702], "birefringence": 0.0, "reflectance_below_the_gap": 0.211, "electronic_polarisability_Å3_per_formula_unit": 3.03, "static_permittivity_tensor": [[52.5, 0, 0], [0, 52.5, 0], [0, 0, 52.5]], "electronic_permittivity_tensor": [[7.3, 0, 0], [0, 7.3, 0], [0, 0, 7.3]], "born_charges_e": [{"site": "Ga", "mean": 3.56}, {"site": "N", "mean": -3.56}], "infrared_active_frequencies_cm-1": [251], "permittivity_that_each_adds": [45.2], "other_optical_frequencies_cm-1": [], "highest_polar_longitudinal_frequency_cm-1": 673}, "measured": ["Measured on GaN (wurtzite, P63mc): electronic permittivity 5.4.", "Measured on GaN (hexagonal, P63mc): electronic permittivity 5.35 (298 K).", "Measured on GaN (P63mc): electronic permittivity 5.5.", "Measured on GaN (F-43m): highest zone-centre phonon 552 cm⁻¹.", "Measured on GaN (wurtzite, P63mc): refractive index 2.35 (at 1000 nm).", "Measured on GaN (P63mc): refractive index 2.33.", "Measured on GaN (P63mc): static permittivity 9 (300 K).", "Measured on GaN (wurtzite, P63mc): static permittivity 8.9.", "Measured on GaN (2H, P63mc): static permittivity 8.9.", "Measured on GaN (P63mc): zone-centre LO phonon 92 meV.", "Measured on GaN (wurtzite, P63mc): zone-centre LO phonon 743 cm⁻¹ (E1).", "Measured on GaN (P63mc): zone-centre LO phonon 730 cm⁻¹."], "structure": {"cell": {"a": 4.217}, "sites": [["Ga", "4a", 0, 0, 0], ["N", "4b", 0.5, 0.5, 0.5]], "relaxed_in": "r²SCAN", "starting_structure": "a calculated one from the Materials Project"}, "ground_state": {"method": "r²SCAN", "program": "dft", "energy_above_hull_meV_per_atom": 475, "magnetic_order": "none"}, "notes_on_the_results": {"notes": ["The k-mesh may be coarse for the vibrations. It wasn't refined further, since a small error in their forces would change the static permittivity by under 4%.", "The ions' part of the static permittivity comes from the vibration at 251 cm⁻¹, whose kinetic energy is 83% N and 17% Ga.", "The structure's symmetry forbids piezoelectricity.", "The remaining notes are on the crystal's structure and ground state.", "The crystal lies 475 meV per atom above another structure of this formula, one from the Materials Project in space group P6_3mc."]}, "run_times": {"this_property": ["r²SCAN DFPT Γ-point phonons, permittivity and Born charges with their ground state (2 atoms, 8×8×8 k-mesh, further k-points of its own for the field's response): 7 s on 4 vCPUs (Intel Xeon 6975P-C)."]}}